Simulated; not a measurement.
{"formula": "Pb3MnBr8", "space_group": "C222", "property": "relaxed structure and formation energy", "method": {"name": "r²SCAN+U+rVV10 (U = 1.7 eV on Mn)", "program": "dft", "known_error": "On oxides and halides with a U in our tests, it missed measured formation enthalpies by 0.03 eV per atom and volumes by 2% on average. Its competing phases and elements may have used any of our builds. Put on one zero, their energies agreed within 0.13 meV per atom in nine of ten, but about one magnetic run in fifty ended in another state."}, "notes": ["A learned potential took the relaxation's first steps, and DFT finished it. No distortion of lower symmetry was looked for, except any that an order of spins or orbitals brings, so the crystal may be unstable against one.", "The values with spin–orbit coupling rest on a further run, with no atom moved and the spins started along c. All the others leave it out. In our tests on four compounds of Pb, formation energies lay 0.12 eV per atom below measured enthalpies on average without the coupling, and 0.03 below with it.", "The hull is built from a list of measured and predicted phases of these elements, in the same method. Most of those were relaxed by a learned potential and then loosely by DFT, which in a few left the potential's cell as it was.", "The energies of the metals with a U, and of O₂, F₂ and Cl₂, each have a shift that is fitted to measured formation enthalpies.", "A label such as Pb1 counts that element's sites, in the structure's order.", "The formation energy is relative to fcc Pb, Mn's fitted energy and solid Br₂.", "Our list of phases has no other structure of this formula, so none was compared.", "In our tests on five chlorides and bromides, the gap in r²SCAN with a U was up to 1.5 eV too narrow.", "With spin–orbit coupling a gap in r²SCAN+U+rVV10 is usually too narrow, so it needn't be nearer the real one than the gap without.", "r²SCAN+U+rVV10 can choose the wrong magnetic order, or give one to a crystal that really has none."], "caution": "Some of these results are doubtful; see the notes after them.", "values": {"formation_energy_eV_per_atom": -1.046, "energy_above_hull_meV_per_atom": 60, "band_gap_eV": 2.52, "gap_is_direct": false, "least_direct_gap_eV": 2.56, "density_g_per_cm3": 5.19, "volume_Å3_per_atom": 35.09, "magnetic_order": "ferromagnetic", "kind_of_order_is_decided_in_this_method": false, "net_moment_μB_per_formula_unit": 5.0, "formation_energy_with_spin_orbit_eV_per_atom": -0.976, "band_gap_with_spin_orbit_eV": 1.72, "dimensions_of_bonding": 3, "is_polar": false, "nearest_neighbours_Å": {"Mn–Br": 2.7, "Pb–Br": 2.97}, "neighbours": {"Pb1": "6 Br at 3.04 Å [PbBr₆ octahedron, angles 80 to 100°]", "Pb2": "6 Br (2 at 2.97, 2 at 3.01 and 2 at 3.02 Å) [PbBr₆ octahedron, angles 81 to 95°]", "Mn": "6 Br (2 at 2.70 and 4 at 2.74 Å) [MnBr₆ octahedron]", "Br1": "3 Pb (2 at 3.01 and 1 at 3.04 Å)", "Br2": "1 Mn at 2.70 Å and 2 Pb at 2.97 Å", "Br3": "1 Mn at 2.74 Å and 2 Pb at 3.02 and 3.04 Å"}, "lowest_mixture_of_other_formulas": [{"formula": "PbBr2", "space_group": "Pnma", "share_of_atoms": 0.75, "formation_energy_eV_per_atom": -1.055, "structure_is_from": "the Materials Project"}, {"formula": "MnBr2", "space_group": "P-3m1", "share_of_atoms": 0.25, "formation_energy_eV_per_atom": -1.259, "structure_is_from": "the Materials Project"}], "energy_above_that_mixture_meV_per_atom": 60}, "structure": {"cell": {"a": 8.373, "b": 11.845, "c": 8.491}, "sites": [["Pb", "2a", 0, 0, 0], ["Pb", "4k", 0.25, 0.25, 0.746], ["Mn", "2d", 0, 0, 0.5], ["Br", "4g", 0, 0.2565, 0], ["Br", "4h", 0, 0.2276, 0.5], ["Br", "8l", 0.2335, -0.004, 0.7253]], "relaxed_in": "r²SCAN+U+rVV10 (U = 1.7 eV on Mn)", "before_relaxation": {"source": "a calculated one from the Alexandria database", "space_group": "C222", "cell": {"a": 8.538, "b": 12.619, "c": 8.56}, "sites": [["Pb", "2a", 0, 0, 0], ["Pb", "4k", 0.25, 0.25, 0.7451], ["Mn", "2d", 0, 0, 0.5], ["Br", "4g", 0, 0.243, 0], ["Br", "4h", 0, 0.2122, 0.5], ["Br", "8l", 0.2296, 0.0084, 0.7242]]}}, "notes_on_the_results": {"notes": ["Another state ties with parallel spins, which are shown by convention.", "Through its 6 Br, Pb1 shares edges with 4 Pb and 2 Mn. Through its 6 Br, Pb2 shares edges with 2 Pb and 2 Mn, and corners with 4 Pb (Pb–Br–Pb 170 to 177°). Through its 6 Br, Mn shares edges with 6 Pb.", "The magnetic order is undecided, since the lowest states are too close to rank with confidence. The spins lie 7.3 Å or more apart and hardly couple, so they would be paramagnetic at all but the lowest temperatures.", "Occupations of the d shells' natural orbitals, out of 1 for each spin, with U = 1.7 eV on Mn: Mn, majority 1.00 × 5 and minority 0.10, 0.09, 0.02 × 3.", "The band gap is indirect, from Γ to the zone-boundary point k = (0, 1, 0). Both edges of the gap belong to the majority spin. The least direct gap within one spin lies at the zone-boundary point k = (0, 1, 0). Here k is in the reciprocal axes of the conventional cell."]}, "run_times": {"relaxation_and_ground_state": ["The learned potential PET-OMat, first guess at the structure, which DFT may not use (12 atoms): 11 s on 4 vCPUs (AMD EPYC).", "r²SCAN+U+rVV10 single point, 3 runs (12 atoms, spin-polarised): from 19 s (32 k-points, light settings) to 38 s (36 k-points, light settings) on 4 vCPUs (Intel Xeon), summing to 94 s.", "r²SCAN+U+rVV10 single point, 5 runs (24 atoms, spin-polarised, light settings): from 10 s (16 k-points) to 23 s (18 k-points) on 16 vCPUs (Intel Xeon), summing to 75 s.", "r²SCAN+U+rVV10 relaxation, 4 runs (spin-polarised): from 15 s (12 atoms, 5×5×5 k-mesh, 2 steps) to 84 s (24 atoms, 64 k-points, 2 steps) on 16 vCPUs, summing to 2.3 min.", "r²SCAN+U+rVV10 single point with band energies, 4 runs (12 atoms, 128 k-points, spin-polarised): from 12 s (bands at 16 k-points) to 29 s (bands at 32 k-points) on 16 vCPUs, summing to 82 s.", "r²SCAN+U+rVV10 single point with band energies (12 atoms, 16 k-points, bands at 10 k-points, spin-polarised): 27 s on 4 vCPUs (Intel Xeon).", "r²SCAN+U+rVV10+SOC single point with band energies, 2 runs (12 atoms, 16 k-points): 22 s (bands at 10 k-points) and 30 s (with a search for the band edges over many further k-points) on 16 vCPUs (Intel Xeon).", "Together these used 1.7 vCPU-hours."]}}